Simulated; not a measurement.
{"formula": "CdTe", "space_group": "P6_3mc", "property": "point defect", "of": {"defect": "interstitial H"}, "method": {"name": "HSE06 supercell at one k-point, with the atoms held where r²SCAN+rVV10 left them after a search in PBEsol, and corrected for its size", "program": "VASP 6.6.1, with our DFT code for the band gap and the permittivities, and pydefect 0.10.1 for the correction", "known_error": "Hydrogen's levels were 0.09 eV from measured ones on average in eight semiconductors."}, "notes": ["Charges from +1 to −1 were calculated, in a supercell of 48 atoms whose images lie 11.9 Å apart. There, at one mean-value k-point, away from Γ, VASP relaxed eleven defect structures with PBEsol, and then, with r²SCAN+rVV10, the best at each charge that the defect held. A relaxation stops, often at its first step in the second functional, once it is predicted to gain under 4 meV more in the first or 8 meV in the second, and that gain is counted. One that runs out of steps may have up to 50 meV left. The size correction (after Kumagai and Oba) uses a static permittivity of 10.0 to 10.4 by axis.", "Only the nearest neighbours are listed, so longer bonds may be left out.", "The remaining notes are on the crystal's structure and ground state.", "The gap in r²SCAN+rVV10 is typically 20 to 30% too narrow, by our tests.", "With spin–orbit coupling a gap in r²SCAN+rVV10 is usually too narrow, so it needn't be nearer the real one than the gap without."], "caution": "Some of these results are doubtful; see the notes after them.", "structure": {"cell": {"a": 4.605, "c": 7.55}, "sites": [["Cd", "2b", "1/3", "2/3", 0], ["Te", "2b", "1/3", "2/3", 0.3742]], "relaxed_in": "r²SCAN+rVV10", "starting_structure": "a calculated one from the Materials Project"}, "values": {"host_band_gap_eV": 1.61, "stable_charges": [1, -1], "transition_levels": [{"charges": "+1/-1", "above_valence_band_eV": 1.26, "below_conduction_band_eV": 0.36}]}, "ground_state": {"method": "r²SCAN+rVV10", "program": "our DFT code", "energy_above_hull_meV_per_atom": 0, "magnetic_order": "none"}, "notes_on_the_results": {"notes": ["VASP then ran HSE06 on four of the defect's structures and on the perfect cell, with the atoms held. Those are the states that were stable in r²SCAN or might become so, and the hybrid hasn't tested any other charge. The valence-band top is the perfect cell's highest level, moved by r²SCAN's step from its k-point to the true top, and the gap of 1.6 eV is HSE06's by our DFT code. These values leave out spin–orbit coupling, which narrows the ground state's gap by 0.26 eV.", "As the Fermi level rises through the gap, the defect's charge goes from +1 to −1. (+1/−1) lies 1.26 eV above the valence-band top and 0.36 eV below the conduction-band bottom. It takes more than one electron at once (negative U), and there the charge 0 lies 0.34 eV higher by a hydrogen-like estimate.", "Counting from the valence-band top, the study from r²SCAN+rVV10's energies, in the same gap, has (+1/−1) at 1.07 eV.", "At a charge of +1, it has 1 Te at 1.69 Å. At a charge of −1, it has 2 Cd at 1.96 Å, and 2 Cd atoms have moved 0.8 Å towards it.", "Another form of this crystal is 3 meV per atom lower, so this one may be unstable to a distortion that this supercell can't hold."]}, "run_times": {"this_property": ["Our DFT code, r²SCAN single point, 2 runs (4 atoms): 6 s (75 k-points) and 7 s (320 k-points) on 4 vCPUs (AMD EPYC).", "Our DFT code, r²SCAN single point with band energies, 3 runs (4 atoms): from 6 s (75 k-points, bands at 3 k-points) to 10 s (75 k-points, bands at 60 k-points) on 4 vCPUs, summing to 22 s.", "Our DFT code, HSE06 single point (4 atoms, 144 k-points): 20 s on 16 vCPUs (AMD EPYC).", "Our DFT code, r²SCAN DFPT Γ-point phonons, permittivity and Born charges with their ground state (4 atoms, 196 k-points, 600-point k-mesh for the density and further k-points of its own for the field's response): 91 s on 4 vCPUs (AMD EPYC).", "pydefect, finite-size charge corrections, 17 runs: 2 to 3 s each on 4 vCPUs, summing to 44 s.", "Its runs, timed or not, include those on the perfect crystal, and the semilocal search for the defect's structures."]}}